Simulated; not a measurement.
{"step": "Si2Cl6* → SiCl2SiCl3* + Cl*", "covered_by": "CO*, 4 in the cell, or 3.8 a nm²", "face": "δ-Ni₂Si(100)", "about": "Part of a network of reactions for the thermal atomic layer deposition of Ni2Si on itself. The slab was cut from the crystal at rev-vdW-DF2's lattice (a = 5.016, b = 3.715, c = 7.040 Å), and is 6.9 Å thick, with its lowest 44% of atoms held and Ni outermost. In rev-vdW-DF2 it had the lowest surface energy, by only 1 to 3%, of 57 endings of 9 low-index faces that aren't polar, each in its smallest cell, at chemical potentials midway between those of the film's equilibria with its two neighbouring solids. In rev-vdW-DF2's tests of this slab with Cl, CO and an adatom, a finer k-mesh than the energies' moved an energy of adsorption by up to 0.007 eV (0.5%), a wider cell (where the site was the same) by 0.009 eV (0.7%), and more held layers by 0.07 eV (5.0%), where the percentages are of those energies' mean size. The film is taken to be this form of the crystal, though it may grow in another, or be amorphous.", "method": "Plane-wave PAW DFT in our DFT code. rev-vdW-DF2 made the structures and vibrations, from starts that learned potentials proposed, and r²SCAN+rVV10, optB88-vdW and RPBE are single points on those structures. optB88-vdW is close kin to rev-vdW-DF2, so their agreement shows little. RPBE has no dispersion, so it binds large fragments too weakly, to the slab and to each other. A star marks what is adsorbed. Energies are electronic, with no zero-point energy unless they say so. PET-MAD ran with D3 dispersion. The slab is Ni48Si24, with its lowest 32 atoms held, in a cell of 1.05 nm² by 25 Å, with a dipole correction. Its k-mesh is 2×2 shifted for structures and 3×3 for energies, which are extrapolated from a Gaussian smearing of 0.2 eV. Each energy had a search for lower electronic states. rev-vdW-DF2's also tested for a magnet, and the other methods have spin only where it found one. In a bond or a structure the slab's atoms are marked (s) and the layer's (l), and z is from the slab's highest atom under the layer alone. Atoms count as bonded within 1.22 times the sum of their covalent radii plus 0.1 Å, and hollows of different stacking aren't told apart. Wavenumbers are with the slab held still, so by the reduced mass the stretch of a bond to one of its atoms is too low, by up to about half where that atom is much the lighter. The layer is held still too, so the stretch of a heavy atom's bond to one of its light atoms can be several times too low. The layer's copies are spectators, and whatever the equation names is added to them. Every structure has that same count, which stay whole on the slab but are arranged anew, and its energy is taken against the layer alone, as its own search arranged it, which needn't be the lowest way. What is added can squeeze the spectators into the rest of a small cell, which can cost more than on a wide face at this coverage. Only a metal atom that is added, bare or in a complex, may bond to spectators, and not if one of its ligands is their like. Any other bond to one counts as another species, and so as another step. Whether such a layer would form, or last at a process's temperature, isn't tested here. Each reactant and product is at its lowest found, in a cell of its own with the whole layer. But Si2Cl6* was sought by landing the free molecule, so a lower form may lie behind a barrier. A path may pass through such a form, and the values still count from the given one.", "the_layer_alone_in_rev-vdW-DF2": {"copies_by_their_bonds": {"C to 1 Ni": 4}}, "search": "The learned potential PET-MAD began 18 scans and 40 guesses with the bonds half made, tried tops in 80 further arrangements of the spectators, and refined the lowest. DFT tried 1 of its lowest paths, and a lower one may exist. Moves between sites, of the spectators too, are taken to be faster than the step.", "known_errors": ["Against 15 barriers of small molecules on Ru, Rh, Ir and NiAl, derived from measurements (three are those of functionals that match molecular beams, one of them RPBE), the mean absolute error was 0.41 eV (46% of the mean size) in rev-vdW-DF2, 0.50 (55%) in r²SCAN+rVV10, 0.35 (39%) in optB88-vdW and 0.16 (18%) in RPBE. On average rev-vdW-DF2 put the 7 from the gas 0.56 eV (77%) too low, the 5 splittings on the surface 0.29 eV (31%) too low and the 3 recombinations 0.28 eV (22%) too high. In rev-vdW-DF2, 29 differences between them of over 0.2 eV (0.87 on average) were 58% off, and 86% had the right sign. So rev-vdW-DF2 missed our pass mark (0.2 eV and 25%, with differences under 50% off and 85% right in sign). RPBE met it. Trends between faces are barely tested. No measured case had a halogen, a precursor or a large ligand, or was on Mo or a silicide.", "That check is of clean faces. Among spectators only two values were checked, water's binding among O on Ru and CO's barrier to burning among O on Rh (with 0.44 of a layer, against the measured 0.5), and the mean absolute error was 0.18 eV (20% of the mean size) in rev-vdW-DF2, 0.33 (37%) in r²SCAN+rVV10, 0.18 (21%) in optB88-vdW and 0.27 (30%) in RPBE. These are too few for a pass.", "A lower arrangement may exist. A fragment that is no step's reactant has seldom had such a start.", "Of 161 random states and tops on covered faces, a search twice as long from another seed found one lower by over 0.1 eV for 29 (18%), by 1.12 eV at most, and only a higher one for 25. It found one for 1 of the 2 that had none.", "In 14 random cases with no spin in the narrower cells, VASP's r²SCAN+rVV10 gave the saddles' heights over their two ends within 0.008 eV of this program's on average (1.0% of their mean size), and 0.04 eV at worst."], "outcome": "The top is a saddle that was converged on DFT's forces, with a negative curvature along its mode. DFT relaxations from its two sides gave the structures before and after it. Those could stop at 0.05 eV/Å, so either may be a shelf and no true minimum. It's the highest point of a path of several stages, not all of which DFT followed. The reactants are still whole on both sides of this saddle, so it only changes how they're bound. ", "top_above_the_reactants_eV": {"covered": {"rev-vdW-DF2": 0.42, "r²SCAN+rVV10": 0.46, "optB88-vdW": 0.45, "RPBE": 1.22, "range": "0.80 eV, 125% of their mean size (0.04 eV without RPBE)"}, "clean": {"rev-vdW-DF2": 0.27, "r²SCAN+rVV10": 0.32, "optB88-vdW": 0.31, "RPBE": 0.45}}, "top_above_the_free_molecule_eV": {"covered": {"rev-vdW-DF2": -0.22, "r²SCAN+rVV10": -0.28, "optB88-vdW": -0.44, "RPBE": 1.64, "range": "2.08 eV, 322% of their mean size (0.22 eV without RPBE)", "signs": "differ, but only by RPBE's"}, "clean": {"rev-vdW-DF2": -0.83, "r²SCAN+rVV10": -1.02, "optB88-vdW": -0.88, "RPBE": 0.71}}, "rise_of_the_top_from_the_clean_face_eV": {"rev-vdW-DF2": 0.61, "r²SCAN+rVV10": 0.75, "optB88-vdW": 0.44, "RPBE": 0.93, "range": "0.49 eV, 72% of their mean size (0.31 eV without RPBE)", "signs": "agree"}, "rates": {"about": "By transition-state theory, at kT/h over the highest in free energy of the top and the two sides, with no tunnelling, diffusion or count of equivalent paths. Where two fragments meet, a constant is per site, and is to be multiplied by both coverages. The adsorbate's atoms vibrate harmonically on a rigid slab, with imaginary modes and those under 50 cm⁻¹ raised to that, which understates the entropy of what is loosely bound. They leave out the layer's own vibrations and the entropy of its arrangements. The products apart have no energy here, so no rise to them is counted.", "°C": [200, 300, 400], "forward": {"rev-vdW-DF2_zero_point_change_to_the_top_eV": -0.01, "rev-vdW-DF2_prefactor_over_the_top_at_300_°C_per_s": "3.9e+11", "log10_rate_constant_per_s": {"rev-vdW-DF2": [7.2, 8.0, 8.5], "r²SCAN+rVV10": [6.8, 7.6, 8.2], "optB88-vdW": [6.9, 7.7, 8.3], "RPBE": [-1.3, 0.9, 2.5], "range": [8.5, 7.1, 6.0], "range_without_RPBE": [0.4, 0.4, 0.3]}}, "from_the_gas": {"about": "Of an ideal gas that is trapped at every collision, and then either leaves or takes this step, on 15 sites a nm². It assumes a free way to where the path begins, which may be a ready hole in the layer, so the real chance may be orders of magnitude lower.", "collisions_per_site_and_s_at_10_Pa": [4900.0, 4500.0, 4100.0], "log10_chance_per_collision_if_the_way_in_is_free": {"rev-vdW-DF2": [-3.7, -3.9, -4.0], "r²SCAN+rVV10": [-3.1, -3.4, -3.6], "optB88-vdW": [-1.4, -2.0, -2.4], "RPBE": [-23.6, -20.3, -18.0], "range": [22.2, 18.3, 15.6], "range_without_RPBE": [2.3, 1.9, 1.6]}}}, "in_rev-vdW-DF2": {"apart": {"Si2Cl6*": "it lies clear of the slab"}, "along_the_path": {"before": {"eV_against_the_top_on_the_structures_mesh": -0.3, "parting_Si5–Cl8_Å": 2.04, "bonded": "Cl to 1 Ni (×2)"}, "top": {"eV_against_the_top_on_the_structures_mesh": 0.0, "parting_Si5–Cl8_Å": 2.12, "bonded": "Cl to 1 Ni (×3); Si to 1 Ni"}, "after": {"eV_against_the_top_on_the_structures_mesh": -0.86, "parting_Si5–Cl8_Å": 2.32, "bonded": "Cl to 1 Ni (×4); Si to 2 Ni"}}, "at_the_top": {"bonds_to_the_slab_Å": {"Cl1–Ni(s)": [2.29], "Si5–Ni(s)": [2.85], "Cl6–Ni(s)": [2.28], "Cl8–Ni(s)": [2.37]}, "own_bonds_Å": {"Cl1–Si2": 2.1, "Si2–Cl3": 2.04, "Si2–Cl4": 2.04, "Si2–Si5": 2.37, "Si5–Cl6": 2.11, "Si5–Cl7": 2.08, "Si5–Cl8": 2.12}, "bader_charge_e": -0.08, "bader_charges_e": {"Cl1": -0.69, "Si2": 2.1, "Cl3": -0.71, "Cl4": -0.7, "Si5": 1.97, "Cl6": -0.67, "Cl7": -0.7, "Cl8": -0.67}, "work_function_eV": {"the_layer_alone": 5.56, "with_it": 4.96}, "wavenumbers_cm-1": "102i 29 35 51 54 64 82 93 108 117 125 147 173 179 212 224 231 299 388 475 501 515 554 573", "to_the_nearest_spectators_Å": ["Cl6–O(l) 3.35", "Cl8–C(l) 3.59", "Cl6–C(l) 3.60"], "structure_Å": "Cl1 0.00 0.00 2.23; Si2 1.85 0.45 3.09; Cl3 2.48 2.30 2.47; Cl4 1.48 0.52 5.10; Si5 3.48 -1.21 2.65; Cl6 2.56 -3.05 2.21; Cl7 4.24 -1.70 4.52; Cl8 5.24 -0.29 1.91; Ni(s) 0.24 0.22 -0.04; Ni(s) 2.93 -2.31 0.08; Ni(s) 4.71 -0.47 -0.40; O(l) 0.19 -5.39 2.56; C(l) 7.69 -2.86 1.39; C(l) 5.44 -5.16 1.78"}}, "notes": ["Si2Cl6* is bound differently on the clean face (Cl to 1 Ni (×2)), so the two faces' values are of unlike states.", "On the clean face, the saddle's mode hardly changes the reacting Cl–Si distance, so it's mainly another motion, such as a turn, a slide or an approach to the slab.", "In RPBE the reactant lies above the free molecule at this structure, so barriers and rates from that state mean little there."], "doubts": ["The barrier to getting through the layer from the gas has no estimate here, and may be what limits this step."], "run_times": ["a search for a fragment's layers with the learned potential PET-MAD (112 atoms): 4,357 s on 16 vCPUs (AMD EPYC).", "anneals by molecular dynamics, and relaxations with a learned potential, and not DFT (80 atoms): 144 s on one shared H100.", "relaxations with a learned potential, and not DFT (80 atoms): 2 s on one shared H100.", "rev-vdW-DF2 relaxation of a slab in our DFT code, 5 runs (80 atoms): 96 to 954 s each on 16 vCPUs (AMD EPYC, Intel Xeon).", "rev-vdW-DF2 single point on a slab in our DFT code, with a search for lower electronic states, 4 runs (80 to 88 atoms): 25 to 421 s each on 16 vCPUs (AMD EPYC, Intel Xeon).", "a search for a fragment's poses with the learned potential PET-MAD (80 atoms): 563 s on 16 vCPUs (AMD EPYC).", "a search for a step's saddles with the learned potential PET-MAD, 2 runs (80 to 88 atoms): 1,544 to 3,215 s each on 16 vCPUs (AMD EPYC, Intel Xeon).", "a search for a fragment's poses among spectators with the learned potential PET-MAD (88 atoms): 376 s on 16 vCPUs (Intel Xeon).", "rev-vdW-DF2 search for a saddle and its ends in our DFT code, with the learned potential PET-MAD choosing the steps (88 atoms): 7,510 s on 16 vCPUs (Intel Xeon).", "r²SCAN+rVV10 single point on a slab in our DFT code, with a search for lower electronic states, 2 runs (80 to 88 atoms): 125 to 465 s each on 16 vCPUs (AMD EPYC, Intel Xeon).", "optB88-vdW single point on a slab in our DFT code, with a search for lower electronic states, 2 runs (80 to 88 atoms): 62 to 85 s each on 16 vCPUs (Intel Xeon).", "RPBE single point on a slab in our DFT code, with a search for lower electronic states, 2 runs (80 to 88 atoms): 43 to 65 s each on 16 vCPUs (AMD EPYC, Intel Xeon).", "rev-vdW-DF2 force constants of an adsorbate by finite differences in our DFT code, 2 runs (88 atoms): 488 to 728 s each on 16 vCPUs (Intel Xeon)."]}